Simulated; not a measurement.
{"material": "amorphous SiO₂/largely crystalline HfO₂ with an oxide layer of 50% Dy and 50% Gd", "family": "dipole layers between amorphous silica and largely crystalline hafnia", "design": {"dopant": "Dy", "codopant": "Gd", "share": 50}, "added_cations_1e14_per_cm2": {"Dy": 3.63, "Gd": 3.63}, "method": "Learned potentials made this structure. NEP89 quenched the two films, and PET-MAD relaxed them, and then, with every mass set to 25 u, melted the middle of the stack at 5000 K, held it at 3200 K for 4.5 ps, cooled it to 1400 K in 9 ps and then to 100 K, and relaxed it. r²SCAN in VASP at 420 eV (PAW, Γ point, dipole correction) then relaxed it for up to 12 steps, towards 0.12 eV/Å. Atoms tagged 0 stayed where the potentials put them, and those tagged 2 moved as one body. A threshold shift is the vacuum step of a blank, which is the same stack with a layer of HfO₂, less this stack's. The learned potential is poor for open 4f shells, so it melted Y in place of Dy, and only the DFT relaxation tells the two apart. There Dy is trivalent, with its 4f electrons held in the core, so their levels are left out of the gap. The learned potential is poor for open 4f shells, so it melted Y in place of Gd, and only the DFT relaxation tells the two apart. There Gd is trivalent, with its 4f electrons held in the core, so their levels are left out of the gap. Our DFT code has no PAW file of Eu, Gd or Yb with 4f in the core, so VASP calculated these cells. The undoped ones are our DFT code's.", "check_against_measurements": "This method missed its check: for six elements, differences between mean shifts were 0.32 V off, where 0.25 was allowed and predicting no change gives 0.44. That supports a large change's direction, and not its size. The other quantities are unchecked. Measured with Dy alone, in other stacks: about −0.25 V from a 1 nm cap, of which an unknown share reached the interface (Van Elshocht et al., Journal of Vacuum Science and Technology B 27, 209, 2009). Measured with Gd alone, in other stacks: about −0.35 V from a cap of unknown dose, though +0.11 V without the gate's silicon overlayer (Caraveo-Frescas et al., Applied Physics Letters, 2012).", "limits": "There is no silicon channel, gate metal or fixed charge, and the layer was put at the interface by hand. The potentials have no explicit long-range electrostatics. PET-MAD's energies favour large dipoles more than r²SCAN's do, so it probably exaggerates differences between layers. The slab's free faces can set its gap. The melt's height is fixed by an assumed volume for each oxide, which the added thickness mostly repeats.", "note": "This is one small glass. Its step scatters from glass to glass by 0.6 to 1.2 V, depending on the layer, so only the mean of many is a prediction. A state's shares are of its weight inside VASP's PAW spheres, and another division would give other shares.", "caution": "Some of these results are doubtful; see the notes after them.", "zero_of_the_shifts": "The blank only adds HfO₂ to HfO₂, which should shift nothing, yet its vacuum step lies 0.26 ± 0.05 V from that of the stack with no layer, for an unknown cause. So the zero of these shifts is unsure by about that much, and those from the blank were mostly more negative than the measured ones.", "threshold_shift_of_all_cells_V": {"mean": -0.397, "standard_error": 0.07, "cells": 128, "mean_from_the_stack_with_no_layer": -0.133}, "r2SCAN": {"vacuum_step_hafnia_less_silica_eV": -1.385, "slab_gap_eV": 3.954, "highest_filled_state_shares": {"O": 0.91, "Si": 0.0, "Hf": 0.02, "Gd": 0.03, "Dy": 0.04}, "lowest_empty_state_shares": {"O": 0.15, "Si": 0.0, "Hf": 0.85, "Gd": 0.0, "Dy": 0.0}, "threshold_shift_V": 0.095, "largest_force_left_eV_per_angstrom": 0.279, "dopants": {"Dy": {"effective_coordination_number": 4.81, "oxygen_bond_angstrom": 2.235, "share_of_its_oxygens_on_Si": 0.12, "share_of_its_oxygens_on_Hf": 0.69}, "Gd": {"effective_coordination_number": 4.93, "oxygen_bond_angstrom": 2.283, "share_of_its_oxygens_on_Si": 0.53, "share_of_its_oxygens_on_Hf": 0.27}}, "Si_O_Si_bridges": 44, "oxygens_on_one_Si": 8, "O_O_bonds": 0}, "structure_from_the_learned_potentials": {"cell_angstrom": [10.5, 10.5, 29.0], "elements": "O O O Si O Si Si Si Si O O O Si O O Si O O Si O Si O O Si O Si O Si O Si O O O O O Si O O Si O Si O O O O O O Si O O O O O O O Si O Si Si Si Si O Si O O O O O Si O O O O Hf O Hf Hf O O O O O O O O O Hf Hf O O O Hf O Hf O O O O Hf O Hf O O O Hf O Hf Hf O O O O Hf Hf Hf O Hf Hf O Hf O O O Hf Hf Hf O O O Hf O Hf O O O O O O O O Hf O O O Gd Dy O Gd O O O O Dy O Gd O O O Dy Gd O Dy O O", "tags": "10100111100101111100001100001000111111010101001000010001111010110101010022122122122221112121112222212211211121221221111211112212122111212111122211111111111111111111", "positions_angstrom": [[2.886, 5.202, 10.154], [8.64, 5.703, 7.515], [2.218, 9.764, 9.038], [5.654, 4.928, 6.705], [6.681, 10.021, 8.815], [5.996, 0.966, 9.064], [0.005, 3.008, 11.321], [4.198, 5.232, 11.136], [1.602, 4.779, 9.238], [6.353, 4.644, 8.152], [8.553, 8.902, 7.397], [1.316, 2.386, 12.156], [1.719, 0.686, 8.496], [9.54, 1.688, 11.085], [8.067, 6.197, 12.328], [9.546, 0.033, 11.297], [4.645, 0.627, 9.899], [0.646, 10.304, 11.729], [2.967, 1.622, 5.927], [2.766, 3.223, 5.616], [8.082, 9.222, 8.894], [2.188, 3.916, 7.985], [7.294, 7.977, 9.8], [1.759, 0.96, 11.428], [8.873, 7.211, 5.368], [7.969, 4.474, 8.362], [9.904, 9.843, 5.356], [2.728, 4.519, 6.57], [9.682, 4.107, 12.164], [0.227, 0.651, 5.897], [0.451, 7.987, 6.737], [4.494, 1.259, 5.434], [7.15, 3.655, 12.144], [9.24, 9.9, 9.791], [8.257, 4.649, 9.961], [3.01, 8.383, 9.284], [1.624, 1.485, 9.887], [5.414, 9.171, 11.551], [8.563, 2.838, 5.974], [3.166, 0.342, 11.956], [8.208, 5.837, 5.944], [4.876, 3.759, 10.964], [2.876, 1.287, 7.521], [5.559, 1.413, 12.2], [8.455, 3.114, 7.588], [5.592, 3.574, 5.84], [3.692, 5.475, 12.665], [9.53, 8.482, 6.183], [0.432, 0.506, 7.512], [6.58, 5.996, 5.897], [1.726, 0.815, 5.235], [2.589, 7.883, 10.749], [4.114, 5.325, 6.831], [0.811, 6.047, 8.524], [7.326, 1.817, 5.559], [5.716, 7.992, 10.302], [4.349, 8.276, 16.535], [4.729, 0.2, 11.464], [4.949, 8.935, 15.156], [1.43, 6.865, 7.272], [6.091, 2.745, 11.353], [1.761, 5.754, 6.12], [8.262, 4.767, 11.634], [0.544, 3.868, 10.044], [8.563, 4.352, 5.288], [5.257, 6.5, 10.852], [5.712, 1.647, 7.672], [4.646, 8.424, 9.188], [5.797, 2.002, 6.101], [8.63, 9.784, 12.36], [2.737, 7.598, 7.902], [9.898, 2.016, 5.593], [8.249, 3.039, 21.952], [9.723, 10.038, 23.336], [1.578, 8.443, 16.217], [9.725, 3.038, 23.336], [1.886, 8.288, 22.233], [6.522, 8.267, 20.096], [0.519, 4.786, 23.704], [2.999, 6.538, 21.949], [9.265, 3.236, 18.022], [5.72, 6.54, 21.755], [8.578, 1.289, 23.765], [3.327, 4.788, 23.763], [8.247, 6.541, 21.953], [1.546, 10.251, 18.004], [5.503, 3.001, 19.593], [2.773, 8.289, 17.872], [0.518, 8.288, 23.707], [7.22, 4.627, 16.271], [5.719, 10.038, 21.756], [5.74, 10.128, 19.654], [3.848, 6.788, 18.76], [0.105, 6.656, 19.509], [0.472, 3.037, 21.748], [5.767, 1.287, 23.712], [3.001, 3.038, 21.948], [8.578, 8.29, 23.765], [4.473, 3.037, 23.339], [4.463, 1.321, 19.934], [7.136, 1.289, 22.24], [3.326, 1.289, 23.762], [0.383, 4.446, 15.658], [3.964, 9.699, 18.838], [7.138, 4.789, 22.239], [9.613, 8.53, 19.123], [5.589, 6.444, 19.648], [0.402, 10.028, 19.648], [0.47, 10.037, 21.75], [4.416, 4.718, 19.864], [0.47, 6.538, 21.75], [8.579, 4.79, 23.764], [8.017, 4.871, 18.042], [7.134, 8.289, 22.242], [1.888, 4.786, 22.233], [1.664, 1.304, 20.144], [2.948, 4.878, 18.404], [3.001, 1.215, 18.531], [1.639, 4.691, 20.04], [4.47, 10.037, 23.34], [1.576, 8.29, 20.031], [8.912, 7.886, 15.378], [5.868, 7.665, 14.54], [0.154, 2.659, 16.399], [1.887, 1.288, 22.233], [9.723, 6.538, 23.336], [6.911, 4.749, 19.867], [5.767, 4.787, 23.709], [1.402, 2.877, 18.016], [4.47, 6.536, 23.339], [5.722, 3.037, 21.755], [8.19, 1.34, 18.199], [1.426, 6.472, 18.021], [6.973, 1.329, 20.119], [3.325, 8.288, 23.761], [9.304, 1.108, 16.565], [0.518, 1.289, 23.704], [7.08, 10.129, 18.079], [3.6, 9.163, 14.195], [6.596, 2.569, 17.863], [0.162, 3.174, 19.675], [2.998, 10.038, 21.949], [8.247, 10.039, 21.952], [5.766, 8.288, 23.714], [5.428, 5.635, 15.743], [0.318, 6.681, 15.848], [1.577, 6.369, 14.072], [7.867, 8.04, 13.467], [6.754, 2.06, 10.01], [4.004, 3.036, 18.099], [9.309, 6.371, 17.746], [3.301, 5.269, 16.435], [2.108, 10.39, 15.42], [5.808, 10.298, 15.242], [2.464, 4.321, 14.52], [6.571, 6.561, 17.875], [9.678, 1.199, 19.567], [1.463, 1.963, 15.119], [8.055, 8.211, 17.407], [2.842, 7.524, 12.829], [9.609, 4.91, 19.84], [5.343, 1.949, 15.962], [4.633, 3.645, 14.898], [3.59, 0.852, 16.593]]}, "structure_after_r2SCAN": {"cell_angstrom": [10.5, 10.5, 29.0], "elements": "O O O Si O Si Si Si Si O O O Si O O Si O O Si O Si O O Si O Si O Si O Si O O O O O Si O O Si O Si O O O O O O Si O O O O O O O Si O Si Si Si Si O Si O O O O O Si O O O O Hf O Hf Hf O O O O O O O O O Hf Hf O O O Hf O Hf O O O O Hf O Hf O O O Hf O Hf Hf O O O O Hf Hf Hf O Hf Hf O Hf O O O Hf Hf Hf O O O Hf O Hf O O O O O O O O Hf O O O Gd Dy O Gd O O O O Dy O Gd O O O Dy Gd O Dy O O", "tags": "10100111100101111100001100001000111111010101001000010001111010110101010022122122122221112121112222212211211121221221111211112212122111212111122211111111111111111111", "positions_angstrom": [[2.868, 5.172, 10.164], [8.64, 5.703, 7.515], [2.212, 9.778, 9.067], [5.654, 4.928, 6.705], [6.681, 10.021, 8.815], [5.994, 0.954, 9.056], [-0.058, 3.103, 11.239], [4.264, 5.154, 11.012], [1.597, 4.788, 9.22], [6.353, 4.644, 8.152], [8.553, 8.902, 7.397], [1.314, 2.547, 12.033], [1.719, 0.686, 8.496], [9.544, 1.773, 10.956], [7.928, 6.22, 12.213], [9.534, 0.139, 11.211], [4.638, 0.636, 9.89], [0.624, 10.428, 11.709], [2.967, 1.622, 5.927], [2.766, 3.223, 5.616], [8.082, 9.222, 8.894], [2.188, 3.916, 7.985], [7.308, 7.97, 9.774], [1.74, 1.07, 11.377], [8.873, 7.211, 5.368], [7.969, 4.474, 8.362], [9.904, 9.843, 5.356], [2.728, 4.519, 6.57], [9.584, 4.115, 12.139], [0.227, 0.651, 5.897], [0.451, 7.987, 6.737], [4.494, 1.259, 5.434], [7.052, 3.667, 12.147], [9.263, 9.926, 9.74], [8.217, 4.605, 9.953], [3.015, 8.394, 9.268], [1.61, 1.551, 9.833], [5.468, 9.162, 11.445], [8.563, 2.838, 5.974], [3.152, 0.493, 11.911], [8.208, 5.837, 5.944], [4.893, 3.668, 10.768], [2.876, 1.287, 7.521], [5.581, 1.351, 12.206], [8.455, 3.114, 7.588], [5.592, 3.574, 5.84], [3.888, 5.3, 12.585], [9.53, 8.482, 6.183], [0.432, 0.506, 7.512], [6.58, 5.996, 5.897], [1.726, 0.815, 5.235], [2.627, 7.867, 10.723], [4.114, 5.325, 6.831], [0.811, 6.047, 8.524], [7.326, 1.817, 5.559], [5.708, 7.966, 10.214], [4.232, 8.208, 15.956], [4.703, 0.159, 11.444], [4.866, 8.646, 14.547], [1.43, 6.865, 7.272], [6.076, 2.69, 11.315], [1.761, 5.754, 6.12], [8.177, 4.781, 11.608], [0.466, 3.946, 9.976], [8.563, 4.352, 5.288], [5.263, 6.44, 10.676], [5.712, 1.647, 7.672], [4.646, 8.447, 9.119], [5.797, 2.002, 6.101], [8.556, 9.992, 12.255], [2.737, 7.598, 7.902], [9.898, 2.016, 5.593], [8.074, 2.771, 21.102], [9.548, 9.77, 22.486], [1.592, 8.04, 15.207], [9.55, 2.77, 22.486], [1.71, 8.02, 21.383], [6.368, 8.009, 19.21], [0.344, 4.518, 22.854], [2.824, 6.27, 21.099], [9.018, 2.922, 17.331], [5.545, 6.272, 20.905], [8.403, 1.021, 22.915], [3.151, 4.52, 22.913], [8.072, 6.273, 21.103], [1.364, 9.945, 17.079], [5.27, 2.776, 18.785], [2.58, 8.018, 17.094], [0.343, 8.02, 22.857], [7.262, 4.29, 15.423], [5.544, 9.77, 20.905], [5.476, 9.876, 18.836], [3.674, 6.589, 18.018], [-0.059, 6.353, 18.711], [0.297, 2.769, 20.898], [5.592, 1.02, 22.862], [2.826, 2.77, 21.098], [8.403, 8.022, 22.915], [4.298, 2.769, 22.489], [4.276, 1.074, 19.107], [6.961, 1.021, 21.39], [3.15, 1.021, 22.912], [0.184, 4.152, 15.134], [3.665, 9.454, 18.148], [6.962, 4.521, 21.389], [9.448, 8.257, 18.394], [5.432, 6.177, 18.825], [0.256, 9.759, 18.812], [0.294, 9.769, 20.9], [4.249, 4.519, 19.089], [0.295, 6.27, 20.9], [8.404, 4.523, 22.914], [7.839, 4.605, 17.244], [6.959, 8.021, 21.392], [1.713, 4.518, 21.383], [1.49, 0.98, 19.32], [2.814, 4.719, 17.626], [2.814, 0.984, 17.71], [1.448, 4.429, 19.181], [4.294, 9.77, 22.49], [1.414, 8.025, 19.191], [8.751, 7.799, 14.905], [5.525, 7.302, 13.884], [-0.198, 2.34, 15.662], [1.712, 1.02, 21.382], [9.548, 6.27, 22.486], [6.73, 4.466, 19.09], [5.592, 4.519, 22.859], [1.105, 2.424, 17.218], [4.295, 6.269, 22.489], [5.547, 2.769, 20.904], [7.918, 1.098, 17.464], [1.256, 6.242, 17.189], [6.759, 1.078, 19.305], [3.15, 8.02, 22.911], [8.832, 0.908, 15.723], [0.343, 1.021, 22.854], [6.784, 9.918, 17.275], [3.615, 9.152, 13.61], [6.334, 2.355, 17.057], [-0.029, 2.88, 18.86], [2.822, 9.77, 21.099], [8.072, 9.771, 21.102], [5.591, 8.02, 22.864], [5.377, 5.102, 14.663], [0.059, 6.385, 15.12], [1.272, 5.813, 13.389], [7.585, 8.238, 13.163], [6.802, 1.988, 10.025], [3.663, 2.836, 17.45], [9.134, 6.102, 17.031], [3.293, 5.016, 15.678], [2.01, 10.176, 14.744], [6.043, 9.758, 14.475], [2.26, 3.862, 13.973], [6.411, 6.194, 17.072], [9.489, 0.856, 18.726], [1.208, 1.655, 14.499], [7.82, 7.953, 16.852], [2.705, 7.23, 12.78], [9.446, 4.63, 19.058], [5.449, 1.471, 15.067], [4.5, 3.108, 14.201], [3.617, 0.614, 15.838]]}, "notes_on_the_results": {"known_limit": "Where our DFT code holds a lanthanide's 4f shell in the core, it uses pslibrary's PAW files with an added f projector. That projector was set by agreement with VASP, so a repeat in VASP isn't wholly independent. "}, "run_times": ["melt and quench of 2 cells with the learned potential PET-MAD, 64 runs (164 atoms): 2,118 to 5,476 s each on 4 vCPUs (AMD EPYC, Intel Xeon).", "r²SCAN relaxation in VASP, 128 runs (164 atoms): 1,031 to 5,583 s each on 16 vCPUs (AMD EPYC, Intel Xeon).", "HSE06 single point in VASP, 4 runs (164 atoms): 1,487 to 2,239 s each on 16 vCPUs (AMD EPYC)."]}